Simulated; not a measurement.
{"formula": "Ba(PF6)F", "space_group": "P-1", "property": "point defect", "of": {"defect": "interstitial Li"}, "method": {"name": "HSE06 supercell at one k-point, with the atoms held where r²SCAN left them after a search in PBEsol, and corrected for its size", "program": "VASP 6.6.1, with our DFT code for the band gap and the permittivities, and pydefect 0.10.1 for the correction"}, "notes": ["Charges from +1 to −1 were calculated, in a supercell of 90 atoms whose images lie 10.7 Å apart. There, at one mean-value k-point, away from Γ, VASP relaxed seven defect structures with PBEsol, and then, with r²SCAN, the best at each charge that the defect held. A relaxation stops, often at its first step in the second functional, once it is predicted to gain under 4 meV more in the first or 8 meV in the second, and that gain is counted. One that runs out of steps may have up to 50 meV left. The size correction (after Kumagai and Oba) uses a static permittivity of 6.5 to 7.9 by axis.", "Only its likeliest places were calculated, so a lower one may have been missed. Only the nearest neighbours are listed, so longer bonds may be left out.", "The remaining notes are on the crystal's structure and ground state.", "The gap of a halide in r²SCAN is typically 25 to 35% too narrow, by our tests."], "caution": "Some of these results are doubtful; see the notes after them.", "values": {"host_band_gap_eV": 8.68, "stable_charges": [1], "further_charges_may_be_stable": true, "transition_levels": []}, "structure": {"cell": {"a": 4.705, "b": 7.306, "c": 7.516, "alpha": 106.23, "beta": 102.12, "gamma": 90.3}, "sites": [["Ba", "2i", 0.1691, 0.3317, 0.2772], ["P", "2i", 0.3576, 0.1907, 0.7951], ["F", "2i", 0.1096, 0.0691, 0.8459], ["F", "2i", 0.1492, 0.1808, 0.5941], ["F", "2i", 0.2149, 0.386, 0.8942], ["F", "2i", 0.2837, 0.5905, 0.5946], ["F", "2i", 0.3951, 0.6865, 0.2478], ["F", "2i", 0.4367, 0.7954, 0.9973], ["F", "2i", 0.5048, 0.0045, 0.2964]], "relaxed_in": "r²SCAN", "starting_structure": "a guess, made by putting other elements into another crystal's structure, and relaxing or resizing it with learned potentials"}, "ground_state": {"method": "r²SCAN", "program": "our DFT code", "energy_above_hull_meV_per_atom": 0, "magnetic_order": "none"}, "notes_on_the_results": {"notes": ["VASP then ran HSE06 on three of the defect's structures and on the perfect cell, with the atoms held. Those are the states that were stable in r²SCAN or might become so, and the hybrid hasn't tested any other charge. The valence-band top is the perfect cell's highest level, moved by r²SCAN's step from its k-point to the true top, and the gap of 8.7 eV is HSE06's by our DFT code.", "The study in r²SCAN has these doubts. A charge more negative than 0 would be unusual for this defect, and isn't counted. Whether a charge more negative than +1 is stable isn't known, since that turns on an energy that this method can't give. The hybrid ran only on its structures, so a level beside a charge of −1 isn't settled here either.", "As the Fermi level rises through the gap, the defect's charge seems to go from +1 to −1. (+1/−1) isn't settled, and came out 5.85 eV above the valence-band top and 2.83 eV below the conduction-band bottom. It takes more than one electron at once (negative U), and there the charge 0 lies 1.10 eV higher.", "Counting from the valence-band top, the study from r²SCAN's energies, in the same gap, has (+1/−1) at 5.74 eV. Not all of that study's levels are settled.", "At a charge of +1, it has 5 F at 1.85 to 2.23 Å. At a charge of −1, it has 3 F at 1.81 to 2.03 Å, and 2 F atoms have moved 0.6 to 0.8 Å off their sites.", "At a charge of −1 the defect has more electrons than its kind usually holds. The extra electrons may be trapped on the host's atoms beside it, and no run shows whether they would be lower if trapped far away.", "HSE06 often makes so wide a gap too narrow, by a few tenths of an eV or, in the widest, by over 2 eV, so levels may lie further from one edge or both than is given, and one just inside the true gap may be missed."], "on_the_method": {"known_error": "This sort of defect wasn't checked systematically, but donors' levels deeper than 0.1 eV were 0.3 eV from measured ones on average, and anion vacancies' 0.5 eV."}}, "run_times": {"this_property": ["Our DFT code, r²SCAN single point (18 atoms, 45 k-points): 16 s on 4 vCPUs (Intel Xeon).", "Our DFT code, HSE06 single point (18 atoms, 24 k-points): 69 s on 16 vCPUs (Intel Xeon).", "Our DFT code, r²SCAN single point with band energies (18 atoms, 96 k-points, bands at 4 k-points): 17 s on 16 vCPUs (Intel Xeon).", "Our DFT code, r²SCAN DFPT Γ-point phonons, permittivity and Born charges with their ground state (18 atoms, 45 k-points, further k-points of its own for the field's response): 32 s on 16 vCPUs (AMD EPYC).", "pydefect, finite-size charge corrections, 9 runs: 2 to 4 s each on 4 vCPUs, summing to 24 s.", "Its runs, timed or not, include those on the perfect crystal, and the semilocal search for the defect's structures."]}}